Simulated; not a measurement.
{"formula": "Co2AuGe4", "space_group": "R-3m", "property": "surface energy and work function", "of": {"face": "(0 0 0 1)", "termination": "Ge, with Co at 0.92 Å beneath it as cut"}, "method": {"name": "r²SCAN on a slab", "program": "dft", "known_error": "In our r²SCAN tests, work functions were 0.2 eV too low on average and up to 0.7 (37 faces of 16 crystals), and five elements' mean surface energies within 21% of measurement; compounds' are untested."}, "notes": ["The slab has no spin, so any moment that Co would take up at the face is left out.", "The surface stress is rough: in our test on one face of a metal, it went from 0.8 to 1.9 N/m with the mesh and the thickness.", "The cut breaks 23.8 Ge–Ge (2.67 Å) and 15.9 Co–Ge (2.44 Å) bonds per nm², for the two new faces together.", "The slab is bare and stoichiometric. A learned potential (PET-OMat) chose its cut and starting positions, from which r²SCAN relaxed it. A reconstruction may have been missed, and no other thickness was tried.", "The values leave out spin–orbit coupling.", "The remaining notes are on the crystal's structure and ground state.", "r²SCAN puts the magnetic metals Cr, Fe and Co too low in energy beside many of their compounds, so one that has been made can seem unstable, most of all where that element is among its competing phases."], "structure": {"cell": {"a": 3.812, "c": 25.642}, "sites": [["Co", "6c", 0, 0, 0.1013], ["Au", "3a", 0, 0, 0], ["Ge", "6c", 0, 0, 0.1963], ["Ge", "6c", 0, 0, 0.3965]], "relaxed_in": "r²SCAN", "starting_structure": "a calculated one from the Alexandria database", "slab": {"atoms": 14, "thickness_A": 17.1, "surface_cell": {"a": 3.81, "b": 3.81, "gamma": 120.0}}}, "values": {"surface_energy_J_per_m2": 1.15, "work_function_eV": 4.59, "tensile_surface_stress_averaged_over_directions_N_per_m": 1.1, "outer_atoms_move_out_from_slab_middle_A": {"Ge": -0.13}}, "ground_state": {"method": "r²SCAN", "program": "dft", "energy_above_hull_meV_per_atom": 47, "magnetic_order": "none"}, "run_times": {"this_property": ["The learned potential PET-OMat, first guess at the structure, which DFT may not use (7 atoms): 18 s on 4 vCPUs (Intel Xeon).", "The learned potential PET-OMat, screening and relaxations of candidate slabs, 3 runs (at most 112 atoms): from 33 s (1 face) to 5.8 min (14 faces) on 16 vCPUs, summing to 7.2 min.", "r²SCAN relaxation in a fixed cell, 2 runs (cell with vacuum): 19 s (14 atoms, 100 k-points, 4 steps) and 2.2 min (28 atoms, 50 k-points, 5 steps) on 4 vCPUs (Intel Xeon 6975P-C).", "r²SCAN relaxation in a fixed cell, 2 runs (cell with vacuum, 5 steps): 59 s (28 atoms, 40 k-points) and 1.9 min (56 atoms, 20 k-points) on 16 vCPUs (Intel Xeon).", "r²SCAN single point (28 atoms, 105 k-points, cell with vacuum): 5 s on one H100 GPU.", "r²SCAN single point, 5 runs: from 46 s (14 atoms, 225 k-points, cell with vacuum) to 3.7 min (7 atoms, 2,100 k-points) on 4 vCPUs (Intel Xeon), summing to 11 min.", "r²SCAN single point, 2 runs (cell with vacuum): 2.3 min (28 atoms, 90 k-points) and 3.9 min (56 atoms, 48 k-points) on 16 vCPUs (Intel Xeon).", "Together these used 5.3 vCPU-hours and 5 s of an H100.", "These runs were for 4 cuts of its faces together."]}}